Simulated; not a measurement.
{"formula": "Bi2Si2O7", "space_group": "C2/m", "property": "point defect", "of": {"defect": "Sn on Bi's site"}, "method": {"name": "HSE06 supercell at one k-point, with the atoms held where r²SCAN left them after a search in PBEsol, and corrected for its size", "program": "VASP 6.6.1, with our DFT code for the band gap and the permittivities, and pydefect 0.10.1 for the correction"}, "notes": ["Charges from +1 to −1 were calculated, in a supercell of 88 atoms whose images lie 10.8 Å apart. There, at one mean-value k-point, away from Γ, VASP relaxed ten defect structures with PBEsol, and then, with r²SCAN, the best at each charge that the defect held. A relaxation stops, often at its first step in the second functional, once it is predicted to gain under 4 meV more in the first or 8 meV in the second, and that gain is counted. One that runs out of steps may have up to 50 meV left. The size correction (after Kumagai and Oba) uses a static permittivity of 11 to 26 by axis.", "Only the nearest neighbours are listed, so longer bonds may be left out.", "In such a compound of Bi, HSE06's gap may be too wide as well as too narrow, and the levels' depths err with it.", "The remaining notes are on the crystal's structure and ground state.", "With spin–orbit coupling a gap in r²SCAN is usually too narrow, so it needn't be nearer the real one than the gap without."], "structure": {"cell": {"a": 7.093, "b": 9.271, "c": 4.714, "beta": 99.98}, "sites": [["Bi", "4g", 0, 0.306, 0], ["Si", "4i", 0.2185, 0, 0.4285], ["O", "2c", 0, 0, 0.5], ["O", "4i", 0.3692, 0, 0.7355], ["O", "8j", 0.2503, 0.1455, 0.251]], "relaxed_in": "r²SCAN", "starting_structure": "a calculated one, made by putting other elements into a structure from the Materials Project or the Crystallography Open Database and relaxing it with the learned potential PET-OMat"}, "values": {"host_band_gap_eV": 3.48, "stable_charges": [1, -1], "transition_levels": [{"charges": "+1/-1", "above_valence_band_eV": 2.26, "below_conduction_band_eV": 1.22}]}, "ground_state": {"method": "r²SCAN", "program": "our DFT code", "energy_above_hull_meV_per_atom": 53, "magnetic_order": "none"}, "notes_on_the_results": {"notes": ["VASP then ran HSE06 on four of the defect's structures and on the perfect cell, with the atoms held. Those are the states that were stable in r²SCAN or might become so, and the hybrid hasn't tested any other charge. The valence-band top is the perfect cell's highest level, moved by r²SCAN's step from its k-point to the true top, and the gap of 3.5 eV is HSE06's by our DFT code. These values leave out spin–orbit coupling, which narrows the ground state's gap by 0.46 eV.", "As the Fermi level rises through the gap, the defect's charge goes from +1 to −1. (+1/−1) lies 2.26 eV above the valence-band top and 1.22 eV below the conduction-band bottom. It takes more than one electron at once (negative U), and there the charge 0 lies 0.48 eV higher.", "Counting from the valence-band top, the study from r²SCAN's energies, in the same gap, has (+1/−1) at 2.28 eV.", "At a charge of −1, it has 4 O at 2.18 to 2.47 Å, where Bi had 6 O at 2.29 to 2.46 Å (of which 2 O are now 2.82 to 2.88 Å away). At a charge of +1, it has 6 O at 2.07 to 2.12 Å, where Bi had 6 O at 2.29 to 2.46 Å.", "The remaining notes are on the crystal's structure and ground state.", "Without spin–orbit coupling, a wide gap in r²SCAN of an oxide of Bi is typically within about 10% of the measured edge of absorption."], "on_the_method": {"known_error": "Twenty donors' levels were 0.13 eV from measured ones on average, but the eight deeper than 0.1 eV were 0.3 off and the worst 1.2."}}, "run_times": {"this_property": ["Our DFT code, r²SCAN single point (11 atoms, 75 k-points): 6 s on 4 vCPUs (Intel Xeon 6975P-C).", "Our DFT code, HSE06 single point with band energies (11 atoms, 75 k-points, bands at 2 k-points): 27 s on 16 vCPUs (AMD EPYC).", "Our DFT code, r²SCAN single point with band energies (11 atoms, 128 k-points, bands at 4 k-points): 7 s on 4 vCPUs (Intel Xeon 6975P-C).", "Our DFT code, r²SCAN DFPT Γ-point phonons, permittivity and Born charges with their ground state (11 atoms, 96 k-points, further k-points of its own for the field's response): 25 s on 16 vCPUs (AMD EPYC).", "pydefect, finite-size charge corrections, 15 runs: 2 to 4 s each on 4 vCPUs, summing to 41 s.", "Its runs, timed or not, include those on the perfect crystal, and the semilocal search for the defect's structures."]}}